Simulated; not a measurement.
{"material": "amorphous SiO₂/largely crystalline HfO₂ with an oxide layer of 75% Zr and 25% Ga", "family": "dipole layers between amorphous silica and largely crystalline hafnia", "design": {"dopant": "Ga", "codopant": "Zr", "share": 75}, "added_cations_1e14_per_cm2": {"Ga": 1.81, "Zr": 5.44}, "method": "Learned potentials made this structure. NEP89 quenched the two films, and PET-MAD relaxed them, and then, with every mass set to 25 u, melted the middle of the stack at 5000 K, held it at 3200 K for 4.5 ps, cooled it to 1400 K in 9 ps and then to 100 K, and relaxed it. r²SCAN at 500 eV (PAW, Γ point, dipole correction) then relaxed it for up to 12 steps, towards 0.12 eV/Å. Atoms tagged 0 stayed where the potentials put them, and those tagged 2 moved as one body. The undoped stacks' and crystalline oxides' values were calculated beforehand in the DFT code, with the same PAW files. A threshold shift is the vacuum step of a blank, which is the same stack with a layer of HfO₂, less this stack's.", "check_against_measurements": "This method missed its check: for six elements, differences between mean shifts were 0.32 V off, where 0.25 was allowed and predicting no change gives 0.44. That supports a large change's direction, and not its size. The other quantities are unchecked. No measured shift was compared for Ga. No measured shift was compared for Zr.", "limits": "There is no silicon channel, gate metal or fixed charge, and the layer was put at the interface by hand. The potentials have no explicit long-range electrostatics. PET-MAD's energies favour large dipoles more than r²SCAN's do, so it probably exaggerates differences between layers. The slab's free faces can set its gap. The melt's height is fixed by an assumed volume for each oxide, which the added thickness mostly repeats.", "note": "This is one small glass. Its step scatters from glass to glass by 0.6 to 1.2 V, depending on the layer, so only the mean of many is a prediction. A state's shares are as the DFT code divides it among the atoms, and another division would give other shares.", "zero_of_the_shifts": "The blank only adds HfO₂ to HfO₂, which should shift nothing, yet its vacuum step lies 0.26 ± 0.05 V from that of the stack with no layer, for an unknown cause. So the zero of these shifts is unsure by about that much, and those from the blank were mostly more negative than the measured ones. This layer's mean shift is negative from the blank and positive from the stack with no layer, so the calculation doesn't show which way it moves a threshold.", "threshold_shift_of_all_cells_V": {"mean": -0.152, "standard_error": 0.068, "cells": 128, "mean_from_the_stack_with_no_layer": 0.113}, "r2SCAN": {"vacuum_step_hafnia_less_silica_eV": -1.296, "slab_gap_eV": 4.288, "highest_filled_state_shares": {"O": 0.94, "Si": 0.0, "Hf": 0.02, "Ga": 0.0, "Zr": 0.03}, "lowest_empty_state_shares": {"O": 0.39, "Si": 0.0, "Hf": 0.61, "Ga": 0.0, "Zr": 0.01}, "threshold_shift_V": -0.628, "largest_force_left_eV_per_angstrom": 0.509, "dopants": {"Ga": {"effective_coordination_number": 3.9, "oxygen_bond_angstrom": 1.835, "share_of_its_oxygens_on_Si": 0.71, "share_of_its_oxygens_on_Hf": 0.43}, "Zr": {"effective_coordination_number": 4.94, "oxygen_bond_angstrom": 2.07, "share_of_its_oxygens_on_Si": 0.24, "share_of_its_oxygens_on_Hf": 0.64}}, "Si_O_Si_bridges": 41, "oxygens_on_one_Si": 14, "O_O_bonds": 0}, "structure_from_the_learned_potentials": {"cell_angstrom": [10.5, 10.5, 29.0], "elements": "O O O O O Si O Si O O O O Si O Si O Si O Si O O O O Si O Si Si Si O Si O O O Si O Si Si O Si Si O O Si O O Si O Si O O O O O O O Si Si O O O O Si O O O O O O Si O O Si O O O O Hf O Hf Hf Hf Hf O O O O O O O Hf O O O O O O Hf O Hf Hf O O O O O O Hf O O O O Hf O Hf O O O Hf O Hf O O O O Hf O O O O O Hf Hf Hf O O Hf Hf O O Hf O Hf Hf Hf O O Ga Zr O Zr O O Zr O Ga O O O Zr O O O O Zr Zr O O", "tags": "11101000101010011001111111101001000111111101001000110011101000000100001011211122222121222121112122121111212211212121222222112212221211111211211211111111111111111111111", "positions_angstrom": [[3.492, 2.05, 9.853], [2.527, 7.865, 10.001], [6.558, 6.413, 12.063], [7.817, 4.798, 7.987], [8.499, 2.336, 13.912], [1.522, 1.25, 6.236], [5.402, 3.393, 7.73], [4.64, 0.647, 6.367], [4.776, 9.714, 12.859], [2.52, 8.545, 5.416], [4.173, 4.613, 9.802], [1.077, 5.396, 6.717], [4.204, 0.678, 9.344], [9.558, 6.74, 7.948], [8.636, 4.002, 6.831], [9.73, 1.015, 9.594], [3.855, 10.459, 14.023], [3.071, 0.876, 6.122], [10.462, 2.067, 8.589], [4.256, 1.206, 18.13], [0.914, 6.142, 11.047], [6.886, 8.88, 11.354], [8.424, 8.627, 16.55], [9.888, 5.903, 11.488], [9.606, 2.722, 11.469], [2.139, 7.123, 11.401], [5.936, 10.119, 11.753], [1.106, 8.886, 6.133], [9.758, 5.118, 12.892], [4.436, 5.568, 5.735], [0.708, 10.421, 5.673], [0.949, 3.026, 9.55], [4.964, 9.688, 5.734], [10.241, 6.297, 6.529], [1.336, 2.779, 5.63], [8.157, 0.84, 13.254], [3.939, 4.694, 11.4], [9.463, 0.32, 12.351], [2.069, 2.42, 10.527], [10.129, 1.252, 11.185], [4.981, 4.235, 12.509], [9.328, 5.109, 10.164], [2.011, 4.146, 6.263], [3.399, 6.152, 11.766], [1.316, 8.785, 7.76], [4.153, 4.334, 8.215], [1.296, 1.218, 11.322], [5.995, 3.208, 6.206], [0.04, 7.7, 5.751], [4.352, 5.691, 7.356], [1.751, 7.954, 12.705], [0.897, 2.59, 13.923], [7.597, 3.036, 6.1], [9.241, 5.176, 5.861], [2.918, 10.242, 9.223], [0.143, 4.827, 17.492], [7.463, 7.367, 11.153], [9.753, 3.099, 7.572], [7.518, 6.87, 9.591], [5.626, 4.54, 5.341], [3.855, 8.33, 7.655], [4.02, 8.399, 6.025], [4.667, 7.1, 5.289], [5.421, 1.825, 5.602], [1.115, 1.322, 7.781], [5.226, 0.168, 10.439], [2.792, 3.655, 7.616], [5.012, 0.698, 7.951], [2.661, 8.774, 8.677], [3.067, 4.83, 5.221], [4.767, 10.292, 15.361], [8.626, 5.834, 8.916], [9.462, 1.522, 16.283], [6.263, 2.102, 15.752], [2.252, 2.034, 23.778], [0.857, 9.062, 18.462], [4.093, 7.351, 19.641], [5.888, 8.516, 19.873], [7.502, 8.431, 23.351], [2.25, 5.845, 22.256], [0.502, 8.432, 23.354], [0.502, 3.181, 23.353], [7.502, 6.958, 21.963], [9.228, 6.287, 20.224], [0.501, 9.683, 21.769], [7.042, 7.271, 14.713], [0.502, 1.71, 21.963], [5.753, 7.286, 23.777], [0.502, 4.433, 21.77], [5.942, 4.816, 18.381], [9.25, 9.725, 23.724], [3.362, 3.719, 15.057], [9.035, 7.29, 11.635], [7.389, 6.244, 17.954], [9.251, 2.034, 23.777], [9.232, 1.582, 20.223], [4.003, 8.431, 23.354], [7.501, 1.708, 21.963], [5.566, 10.027, 18.59], [5.751, 5.845, 22.255], [4.578, 6.103, 14.849], [2.397, 3.389, 19.649], [5.763, 0.888, 20.193], [10.043, 7.142, 14.873], [2.251, 7.284, 23.779], [0.32, 9.734, 15.937], [5.751, 0.596, 22.252], [9.252, 7.284, 23.778], [2.355, 0.866, 20.103], [10.428, 6.431, 17.831], [4.0, 4.431, 21.772], [0.31, 7.42, 19.525], [7.501, 9.682, 21.767], [6.048, 5.549, 13.773], [4.0, 9.681, 21.77], [5.947, 8.79, 17.174], [2.249, 9.726, 23.727], [2.251, 0.596, 22.254], [0.502, 6.959, 21.964], [9.252, 0.596, 22.252], [5.752, 2.035, 23.778], [5.751, 4.477, 23.729], [4.607, 3.83, 17.23], [5.777, 6.028, 20.111], [7.502, 3.18, 23.354], [4.002, 1.709, 21.964], [9.49, 4.572, 16.342], [4.001, 6.958, 21.967], [7.499, 4.432, 21.77], [2.249, 4.476, 23.73], [7.415, 2.023, 19.565], [9.252, 5.845, 22.254], [7.566, 7.316, 19.661], [3.642, 9.106, 18.72], [0.482, 1.085, 18.284], [2.244, 0.039, 18.256], [3.998, 2.377, 19.882], [9.251, 4.474, 23.726], [8.998, 8.673, 19.239], [8.007, 2.969, 16.009], [5.752, 9.726, 23.726], [0.59, 2.446, 19.765], [4.347, 2.156, 16.076], [4.002, 3.18, 23.354], [7.46, 3.341, 17.977], [2.318, 7.201, 15.814], [9.858, 3.365, 13.114], [6.633, 9.087, 15.397], [2.193, 6.765, 20.059], [9.438, 9.964, 17.642], [2.281, 10.099, 14.232], [7.353, 4.736, 15.098], [8.574, 6.516, 15.942], [5.73, 3.38, 19.797], [2.699, 2.989, 13.545], [10.28, 3.903, 18.766], [3.861, 1.592, 13.85], [4.314, 6.226, 18.016], [1.209, 8.208, 14.645], [6.846, 0.846, 12.307], [7.51, 0.444, 18.277], [7.89, 10.324, 14.449], [1.613, 4.583, 16.933], [3.314, 5.503, 16.289], [0.75, 1.093, 15.446], [2.622, 3.547, 11.698], [2.411, 1.222, 16.486]]}, "structure_after_r2SCAN": {"cell_angstrom": [10.5, 10.5, 29.0], "elements": "O O O O O Si O Si O O O O Si O Si O Si O Si O O O O Si O Si Si Si O Si O O O Si O Si Si O Si Si O O Si O O Si O Si O O O O O O O Si Si O O O O Si O O O O O O Si O O Si O O O O Hf O Hf Hf Hf Hf O O O O O O O Hf O O O O O O Hf O Hf Hf O O O O O O Hf O O O O Hf O Hf O O O Hf O Hf O O O O Hf O O O O O Hf Hf Hf O O Hf Hf O O Hf O Hf Hf Hf O O Ga Zr O Zr O O Zr O Ga O O O Zr O O O O Zr Zr O O", "tags": "11101000101010011001111111101001000111111101001000110011101000000100001011211122222121222121112122121111212211212121222222112212221211111211211211111111111111111111111", "positions_angstrom": [[3.511, 2.072, 9.777], [2.498, 7.807, 9.951], [6.578, 6.612, 11.998], [7.817, 4.798, 7.987], [8.731, 2.286, 13.989], [1.522, 1.25, 6.236], [5.402, 3.393, 7.73], [4.64, 0.647, 6.367], [5.228, 9.696, 12.93], [2.52, 8.545, 5.416], [4.181, 4.633, 9.788], [1.077, 5.396, 6.717], [4.242, 0.683, 9.36], [9.558, 6.74, 7.948], [8.636, 4.002, 6.831], [9.758, 1.017, 9.609], [4.116, 10.41, 13.962], [3.071, 0.876, 6.122], [10.462, 2.067, 8.589], [4.296, 1.237, 18.008], [0.937, 5.981, 10.93], [7.136, 9.039, 11.164], [8.507, 8.671, 16.459], [9.911, 5.874, 11.446], [9.682, 2.709, 11.496], [2.091, 7.044, 11.326], [6.189, 10.226, 11.689], [1.106, 8.886, 6.133], [9.775, 5.144, 12.882], [4.436, 5.568, 5.735], [0.708, 10.421, 5.673], [0.958, 3.044, 9.534], [4.964, 9.688, 5.734], [10.241, 6.297, 6.529], [1.336, 2.779, 5.63], [8.335, 0.844, 13.238], [3.971, 4.711, 11.383], [9.624, 0.286, 12.359], [2.11, 2.448, 10.478], [10.216, 1.244, 11.185], [5.09, 4.295, 12.424], [9.263, 5.07, 10.171], [2.011, 4.146, 6.263], [3.384, 6.148, 11.767], [1.316, 8.785, 7.76], [4.153, 4.334, 8.215], [1.382, 1.235, 11.292], [5.995, 3.208, 6.206], [0.04, 7.7, 5.751], [4.352, 5.691, 7.356], [1.554, 7.858, 12.586], [0.963, 2.621, 13.966], [7.597, 3.036, 6.1], [9.241, 5.176, 5.861], [2.981, 10.204, 9.29], [0.186, 4.881, 17.394], [7.562, 7.468, 11.073], [9.753, 3.099, 7.572], [7.553, 6.915, 9.54], [5.626, 4.54, 5.341], [3.855, 8.33, 7.655], [4.02, 8.399, 6.025], [4.667, 7.1, 5.289], [5.421, 1.825, 5.602], [1.115, 1.322, 7.781], [5.268, 0.284, 10.498], [2.792, 3.655, 7.616], [5.012, 0.698, 7.951], [2.661, 8.774, 8.677], [3.067, 4.83, 5.221], [4.939, 10.387, 15.385], [8.626, 5.834, 8.916], [9.236, 1.533, 16.529], [6.288, 2.18, 15.597], [2.3, 2.108, 23.618], [0.812, 9.236, 18.292], [4.118, 7.393, 19.493], [5.893, 8.571, 19.782], [7.55, 8.505, 23.191], [2.298, 5.919, 22.096], [0.55, 8.506, 23.193], [0.55, 3.255, 23.193], [7.55, 7.032, 21.803], [9.274, 6.375, 20.066], [0.549, 9.757, 21.608], [7.095, 7.31, 14.633], [0.55, 1.784, 21.803], [5.801, 7.36, 23.617], [0.55, 4.507, 21.61], [5.963, 4.87, 18.272], [9.298, 9.799, 23.564], [3.408, 3.702, 14.949], [9.123, 7.297, 11.558], [7.431, 6.274, 17.825], [9.299, 2.108, 23.617], [9.315, 1.553, 19.998], [4.05, 8.505, 23.194], [7.549, 1.782, 21.803], [5.588, 10.046, 18.474], [5.799, 5.919, 22.095], [4.641, 6.109, 14.79], [2.455, 3.479, 19.566], [5.786, 0.947, 20.05], [10.062, 7.259, 14.8], [2.299, 7.358, 23.619], [0.354, 10.071, 15.717], [5.798, 0.67, 22.092], [9.299, 7.358, 23.618], [2.375, 0.928, 19.936], [10.511, 6.494, 17.695], [4.047, 4.505, 21.612], [0.321, 7.536, 19.379], [7.549, 9.756, 21.607], [6.11, 5.643, 13.667], [4.048, 9.755, 21.61], [6.077, 8.753, 17.128], [2.297, 9.8, 23.567], [2.299, 0.67, 22.094], [0.55, 7.033, 21.804], [9.3, 0.67, 22.092], [5.799, 2.109, 23.618], [5.799, 4.551, 23.569], [4.619, 3.833, 17.166], [5.81, 6.086, 19.964], [7.549, 3.254, 23.193], [4.05, 1.783, 21.804], [9.552, 4.593, 16.234], [4.049, 7.031, 21.807], [7.547, 4.506, 21.61], [2.296, 4.55, 23.57], [7.463, 2.05, 19.429], [9.3, 5.919, 22.094], [7.588, 7.381, 19.513], [3.662, 9.126, 18.542], [0.72, 1.409, 17.973], [2.323, 0.092, 18.072], [4.054, 2.438, 19.728], [9.299, 4.548, 23.566], [9.011, 8.74, 19.131], [7.968, 3.053, 15.932], [5.8, 9.8, 23.566], [0.672, 2.553, 19.643], [4.379, 2.166, 15.982], [4.05, 3.254, 23.194], [7.472, 3.404, 17.883], [2.292, 7.183, 15.697], [9.967, 3.398, 13.112], [6.672, 9.112, 15.314], [2.209, 6.871, 19.91], [9.394, 10.039, 17.499], [2.677, 9.767, 14.031], [7.413, 4.784, 14.947], [8.644, 6.558, 15.833], [5.782, 3.433, 19.7], [2.747, 2.874, 13.489], [10.302, 4.01, 18.701], [3.975, 1.539, 13.722], [4.324, 6.252, 17.884], [1.266, 8.331, 14.53], [7.091, 0.98, 12.2], [7.478, 0.455, 18.189], [7.96, 10.326, 14.394], [1.626, 4.512, 16.812], [3.323, 5.522, 16.162], [0.604, 1.507, 15.756], [2.683, 3.533, 11.672], [2.535, 1.12, 16.26]]}, "run_times": ["melt and quench of 2 cells with the learned potential PET-MAD, 64 runs (167 atoms): 3,161 to 8,061 s each on 4 vCPUs (AMD EPYC).", "r²SCAN relaxation, 128 runs (167 atoms): 102 to 1,540 s each on 16 vCPUs (AMD EPYC, Intel Xeon).", "HSE06 single point, 4 runs (167 atoms): 429 to 644 s each on 16 vCPUs (AMD EPYC)."]}